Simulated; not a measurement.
{"formula": "Y3O2F5", "space_group": "Pnma", "property": "electronic permittivity and Born charges", "method": {"name": "HSE06 perturbation theory, with the ions held, on the structure from r²SCAN", "program": "dft", "known_error": "In our tests of HSE06 on 19 crystals without moments, the electronic permittivity was typically 2% from the measured one, and at worst 35% too low."}, "notes": ["The indices and the reflectance, at normal incidence, hold well below the gap and above the vibrations, and the polarisability is by Clausius and Mossotti's relation. A single permittivity is a mean over directions, and the single index and the reflectance follow from the mean electronic permittivity. The principal indices are listed lowest first, and the birefringence is their spread.", "Tensors have x along a and y in the plane of a and b, and a Born tensor is that of the atom at its site's listed position, with a row for each direction of the field. An element's sites are numbered in the structure's order.", "The structure's stability wasn't tested in HSE06.", "The remaining notes are on the crystal's structure and ground state.", "The gap of a halide in r²SCAN is typically 25 to 35% too narrow, by our tests."], "structure": {"cell": {"a": 5.633, "b": 17.103, "c": 5.382}, "sites": [["Y", "4c", 0.2382, 0.25, 0.041], ["Y", "8d", 0.1759, 0.0973, 0.4626], ["O", "8d", 0.0365, 0.6682, 0.7962], ["F", "4c", 0.1156, 0.25, 0.6363], ["F", "8d", 0.112, 0.5132, 0.7168], ["F", "8d", 0.1638, 0.6264, 0.3278]], "relaxed_in": "r²SCAN", "starting_structure": "a guess, made by putting other elements into another crystal's structure, and relaxing or resizing it with learned potentials"}, "values": {"electronic_permittivity": 2.8, "refractive_index": 1.67, "principal_refractive_indices": [1.655, 1.659, 1.703], "birefringence": 0.047, "reflectance_below_the_gap": 0.063, "electronic_polarisability_Å3_per_formula_unit": 11.6, "electronic_permittivity_tensor": [[2.9, 0, 0], [0, 2.75, 0], [0, 0, 2.74]], "born_charges_e": [{"site": "Y1", "mean": 3.52, "tensor": [[3.76, 0, -0.05], [0, 3.33, 0], [-0.26, 0, 3.47]]}, {"site": "Y2", "mean": 3.69, "tensor": [[3.78, 0.06, -0.01], [0.1, 3.63, -0.32], [-0.22, -0.23, 3.67]]}, {"site": "O", "mean": -2.19, "tensor": [[-2.63, 0.18, -0.17], [0.19, -2.1, -0.06], [-0.18, -0.05, -1.83]]}, {"site": "F1", "mean": -1.3, "tensor": [[-1.28, 0, -0.38], [0, -1.0, 0], [-0.33, 0, -1.63]]}, {"site": "F2", "mean": -1.3, "tensor": [[-1.11, 0.05, -0.27], [0.08, -1.68, -0.39], [-0.2, -0.32, -1.11]]}, {"site": "F3", "mean": -1.31, "tensor": [[-1.28, -0.12, 0.43], [-0.09, -1.02, -0.19], [0.44, -0.23, -1.65]]}]}, "ground_state": {"method": "r²SCAN", "program": "dft", "energy_above_hull_meV_per_atom": 0, "magnetic_order": "none"}, "run_times": {"this_property": ["HSE06 single point (40 atoms, 9 k-points): 36 s on 16 vCPUs (Intel Xeon).", "HSE06 DFPT permittivity and Born charges with their ground state (40 atoms, 9 k-points, further k-points of its own for the field's response): 3.4 min on 32 vCPUs (Intel Xeon).", "Together these used 2.0 vCPU-hours."]}}